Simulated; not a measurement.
{"formula": "CsAlBr4", "space_group": "Pnma", "property": "infrared spectrum", "method": {"name": "r²SCAN+rVV10, from the harmonic vibrations at Γ and the Born charges, with the response to a field in r²SCAN", "program": "dft", "known_error": "In our tests of r²SCAN on 200 measured infrared and Raman lines of 41 crystals, half of the frequencies were within 1.6% and nine in ten within 7%, soft ones worst, but no intensity was compared with a measurement."}, "notes": ["By symmetry, the optical modes are 11Ag + 7B1g + 11B2g + 7B3g, seen in Raman spectra alone; 10B1u + 6B2u + 10B3u, seen in infrared spectra alone; and 7Au, seen in neither.", "Only a few kinds of bond are examined in naming a mode's motion, so it may also stretch others.", "The lines are at their harmonic, transverse frequencies, and a negative one is imaginary. Stability away from Γ wasn't calculated. Intensities are areas, averaged over directions and for a mole of the formula as it's written. A relative one has the largest as 100, and is null where symmetry forbids the line. Brackets give the direction of the field that is absorbed. Only the main shares of the kinetic energy are given.", "The remaining notes are on the crystal's structure and ground state.", "The gap of a halide in r²SCAN+rVV10 is typically 25 to 35% too narrow, by our tests."], "caution": "Some of these results are doubtful; see the notes after them.", "values": {"infrared_active_lines": 26, "strongest_line_cm-1": 389, "its_intensity_km_per_mol": 243, "total_intensity_km_per_mol": 798, "highest_polar_longitudinal_frequency_cm-1": 438, "lines": [{"frequency_cm-1": -10, "symmetry": "B2u (∥ b)", "relative_intensity": 2, "raman_active": false, "kinetic_energy": "Br 81%, Cs 19%", "motion": "turns AlBr₄ groups"}, {"frequency_cm-1": 12, "symmetry": "B3u (∥ a)", "relative_intensity": 0, "raman_active": false, "kinetic_energy": "Br 88%", "motion": "turns AlBr₄ groups"}, {"frequency_cm-1": 14, "symmetry": "B3g", "relative_intensity": null, "raman_active": true, "kinetic_energy": "Br 60%, Cs 38%"}, {"frequency_cm-1": 15, "symmetry": "Ag", "relative_intensity": null, "raman_active": true, "kinetic_energy": "Br 88%", "motion": "turns AlBr₄ groups"}, {"frequency_cm-1": 15, "symmetry": "B1g", "relative_intensity": null, "raman_active": true, "kinetic_energy": "Br 67%, Cs 32%", "motion": "turns AlBr₄ groups"}, {"frequency_cm-1": 15, "symmetry": "Au", "relative_intensity": null, "raman_active": false, "kinetic_energy": "Br 58%, Cs 41%"}, {"frequency_cm-1": 19, "symmetry": "B1u (∥ c)", "relative_intensity": 1, "raman_active": false, "kinetic_energy": "Br 82%, Cs 16%", "motion": "turns AlBr₄ groups"}, {"frequency_cm-1": 25, "symmetry": "B2g", "relative_intensity": null, "raman_active": true, "kinetic_energy": "Br 60%, Cs 35%"}, {"frequency_cm-1": 28, "symmetry": "Au", "relative_intensity": null, "raman_active": false, "kinetic_energy": "Br 84%, Cs 15%", "motion": "turns AlBr₄ groups"}, {"frequency_cm-1": 29, "symmetry": "B1g", "relative_intensity": null, "raman_active": true, "kinetic_energy": "Br 86%"}, {"frequency_cm-1": 33, "symmetry": "Au", "relative_intensity": null, "raman_active": false, "kinetic_energy": "Br 91%", "motion": "shifts AlBr₄ groups"}, {"frequency_cm-1": 33, "symmetry": "Ag", "relative_intensity": null, "raman_active": true, "kinetic_energy": "Cs 59%, Br 37%"}, {"frequency_cm-1": 34, "symmetry": "B3g", "relative_intensity": null, "raman_active": true, "kinetic_energy": "Br 96%"}, {"frequency_cm-1": 35, "symmetry": "B2g", "relative_intensity": null, "raman_active": true, "kinetic_energy": "Br 82%, Cs 16%", "motion": "turns AlBr₄ groups"}, {"frequency_cm-1": 36, "symmetry": "B3g", "relative_intensity": null, "raman_active": true, "kinetic_energy": "Br 53%, Cs 45%"}, {"frequency_cm-1": 39, "symmetry": "B2u (∥ b)", "relative_intensity": 2, "raman_active": false, "kinetic_energy": "Br 83%, Cs 17%", "motion": "turns AlBr₄ groups"}, {"frequency_cm-1": 42, "symmetry": "Ag", "relative_intensity": null, "raman_active": true, "kinetic_energy": "Cs 60%, Br 38%"}, {"frequency_cm-1": 43, "symmetry": "B3u (∥ a)", "relative_intensity": 0, "raman_active": false, "kinetic_energy": "Cs 91%"}, {"frequency_cm-1": 43, "symmetry": "B3u (∥ a)", "relative_intensity": 0, "raman_active": false, "kinetic_energy": "Br 91%", "motion": "shifts AlBr₄ groups"}, {"frequency_cm-1": 44, "symmetry": "Au", "relative_intensity": null, "raman_active": false, "kinetic_energy": "Br 65%, Cs 35%"}, {"frequency_cm-1": 45, "symmetry": "B1g", "relative_intensity": null, "raman_active": true, "kinetic_energy": "Br 59%, Cs 41%", "motion": "turns AlBr₄ groups"}, {"frequency_cm-1": 47, "symmetry": "B3g", "relative_intensity": null, "raman_active": true, "kinetic_energy": "Br 87%", "motion": "turns AlBr₄ groups"}, {"frequency_cm-1": 47, "symmetry": "Ag", "relative_intensity": null, "raman_active": true, "kinetic_energy": "Br 68%, Cs 26%", "motion": "shifts AlBr₄ groups"}, {"frequency_cm-1": 48, "symmetry": "B1g", "relative_intensity": null, "raman_active": true, "kinetic_energy": "Br 82%, Cs 16%"}, {"frequency_cm-1": 50, "symmetry": "B2g", "relative_intensity": null, "raman_active": true, "kinetic_energy": "Br 49%, Cs 47%"}, {"frequency_cm-1": 50, "symmetry": "B1u (∥ c)", "relative_intensity": 4, "raman_active": false, "kinetic_energy": "Cs 52%, Br 45%"}, {"frequency_cm-1": 52, "symmetry": "B2u (∥ b)", "relative_intensity": 4, "raman_active": false, "kinetic_energy": "Br 62%, Cs 37%"}, {"frequency_cm-1": 56, "symmetry": "B1u (∥ c)", "relative_intensity": 1, "raman_active": false, "kinetic_energy": "Cs 82%, Br 17%"}, {"frequency_cm-1": 56, "symmetry": "B2g", "relative_intensity": null, "raman_active": true, "kinetic_energy": "Br 82%", "motion": "shifts AlBr₄ groups"}, {"frequency_cm-1": 59, "symmetry": "B1u (∥ c)", "relative_intensity": 0, "raman_active": false, "kinetic_energy": "Br 84%"}, {"frequency_cm-1": 64, "symmetry": "B2g", "relative_intensity": null, "raman_active": true, "kinetic_energy": "Cs 69%, Br 30%"}, {"frequency_cm-1": 70, "symmetry": "B3u (∥ a)", "relative_intensity": 7, "raman_active": false, "kinetic_energy": "Cs 64%, Br 34%"}, {"frequency_cm-1": 74, "symmetry": "Ag", "relative_intensity": null, "raman_active": true, "kinetic_energy": "Br 56%, Cs 40%"}, {"frequency_cm-1": 75, "symmetry": "B1u (∥ c)", "relative_intensity": 0, "raman_active": false, "kinetic_energy": "Br 93%", "motion": "bends AlBr₄ groups"}, {"frequency_cm-1": 77, "symmetry": "Ag", "relative_intensity": null, "raman_active": true, "kinetic_energy": "Br 99%", "motion": "bends AlBr₄ groups"}, {"frequency_cm-1": 77, "symmetry": "B2u (∥ b)", "relative_intensity": 0, "raman_active": false, "kinetic_energy": "Br 100%", "motion": "bends AlBr₄ groups"}, {"frequency_cm-1": 78, "symmetry": "B3u (∥ a)", "relative_intensity": 0, "raman_active": false, "kinetic_energy": "Br 99%", "motion": "bends AlBr₄ groups"}, {"frequency_cm-1": 80, "symmetry": "B2g", "relative_intensity": null, "raman_active": true, "kinetic_energy": "Br 82%, Cs 16%", "motion": "bends AlBr₄ groups"}, {"frequency_cm-1": 80, "symmetry": "B3g", "relative_intensity": null, "raman_active": true, "kinetic_energy": "Br 96%", "motion": "bends AlBr₄ groups"}, {"frequency_cm-1": 83, "symmetry": "B1g", "relative_intensity": null, "raman_active": true, "kinetic_energy": "Br 100%", "motion": "bends AlBr₄ groups"}, {"frequency_cm-1": 84, "symmetry": "Au", "relative_intensity": null, "raman_active": false, "kinetic_energy": "Br 96%", "motion": "bends AlBr₄ groups"}, {"frequency_cm-1": 107, "symmetry": "Au", "relative_intensity": null, "raman_active": false, "kinetic_energy": "Br 88%", "motion": "bends AlBr₄ groups"}, {"frequency_cm-1": 110, "symmetry": "B2u (∥ b)", "relative_intensity": 2, "raman_active": false, "kinetic_energy": "Br 89%", "motion": "bends AlBr₄ groups"}, {"frequency_cm-1": 111, "symmetry": "Ag", "relative_intensity": null, "raman_active": true, "kinetic_energy": "Br 91%", "motion": "bends AlBr₄ groups"}, {"frequency_cm-1": 112, "symmetry": "B1g", "relative_intensity": null, "raman_active": true, "kinetic_energy": "Br 89%", "motion": "bends AlBr₄ groups"}, {"frequency_cm-1": 113, "symmetry": "B1u (∥ c)", "relative_intensity": 1, "raman_active": false, "kinetic_energy": "Br 90%", "motion": "bends AlBr₄ groups"}, {"frequency_cm-1": 114, "symmetry": "B3g", "relative_intensity": null, "raman_active": true, "kinetic_energy": "Br 90%", "motion": "bends AlBr₄ groups"}, {"frequency_cm-1": 117, "symmetry": "B3u (∥ a)", "relative_intensity": 0, "raman_active": false, "kinetic_energy": "Br 89%", "motion": "bends AlBr₄ groups"}, {"frequency_cm-1": 119, "symmetry": "B2g", "relative_intensity": null, "raman_active": true, "kinetic_energy": "Br 90%", "motion": "bends AlBr₄ groups"}, {"frequency_cm-1": 120, "symmetry": "B1u (∥ c)", "relative_intensity": 0, "raman_active": false, "kinetic_energy": "Br 89%", "motion": "bends AlBr₄ groups"}, {"frequency_cm-1": 120, "symmetry": "Ag", "relative_intensity": null, "raman_active": true, "kinetic_energy": "Br 88%", "motion": "bends AlBr₄ groups"}, {"frequency_cm-1": 121, "symmetry": "B3u (∥ a)", "relative_intensity": 2, "raman_active": false, "kinetic_energy": "Br 89%", "motion": "bends AlBr₄ groups"}, {"frequency_cm-1": 121, "symmetry": "B2g", "relative_intensity": null, "raman_active": true, "kinetic_energy": "Br 91%", "motion": "bends AlBr₄ groups"}, {"frequency_cm-1": 213, "symmetry": "B3u (∥ a)", "relative_intensity": 0, "raman_active": false, "kinetic_energy": "Br 100%", "motion": "stretches Al–Br symmetrically"}, {"frequency_cm-1": 213, "symmetry": "B2g", "relative_intensity": null, "raman_active": true, "kinetic_energy": "Br 100%", "motion": "stretches Al–Br symmetrically"}, {"frequency_cm-1": 217, "symmetry": "Ag", "relative_intensity": null, "raman_active": true, "kinetic_energy": "Br 100%", "motion": "stretches Al–Br symmetrically"}, {"frequency_cm-1": 217, "symmetry": "B1u (∥ c)", "relative_intensity": 0, "raman_active": false, "kinetic_energy": "Br 100%", "motion": "stretches Al–Br symmetrically"}, {"frequency_cm-1": 387, "symmetry": "Au", "relative_intensity": null, "raman_active": false, "kinetic_energy": "Al 82%, Br 18%", "motion": "stretches Al–Br antisymmetrically"}, {"frequency_cm-1": 389, "symmetry": "B2u (∥ b)", "relative_intensity": 100, "raman_active": false, "kinetic_energy": "Al 82%, Br 18%", "motion": "stretches Al–Br antisymmetrically"}, {"frequency_cm-1": 393, "symmetry": "B1g", "relative_intensity": null, "raman_active": true, "kinetic_energy": "Al 82%, Br 18%", "motion": "stretches Al–Br antisymmetrically"}, {"frequency_cm-1": 397, "symmetry": "B3g", "relative_intensity": null, "raman_active": true, "kinetic_energy": "Al 82%, Br 18%", "motion": "stretches Al–Br antisymmetrically"}, {"frequency_cm-1": 397, "symmetry": "Ag", "relative_intensity": null, "raman_active": true, "kinetic_energy": "Al 82%, Br 18%", "motion": "stretches Al–Br antisymmetrically"}, {"frequency_cm-1": 398, "symmetry": "B1u (∥ c)", "relative_intensity": 94, "raman_active": false, "kinetic_energy": "Al 83%, Br 17%", "motion": "stretches Al–Br antisymmetrically"}, {"frequency_cm-1": 403, "symmetry": "B3u (∥ a)", "relative_intensity": 3, "raman_active": false, "kinetic_energy": "Al 82%, Br 18%", "motion": "stretches Al–Br antisymmetrically"}, {"frequency_cm-1": 412, "symmetry": "Ag", "relative_intensity": null, "raman_active": true, "kinetic_energy": "Al 83%, Br 17%", "motion": "stretches Al–Br antisymmetrically"}, {"frequency_cm-1": 414, "symmetry": "B3u (∥ a)", "relative_intensity": 96, "raman_active": false, "kinetic_energy": "Al 83%, Br 17%", "motion": "stretches Al–Br antisymmetrically"}, {"frequency_cm-1": 417, "symmetry": "B2g", "relative_intensity": null, "raman_active": true, "kinetic_energy": "Al 83%, Br 17%", "motion": "stretches Al–Br antisymmetrically"}, {"frequency_cm-1": 422, "symmetry": "B2g", "relative_intensity": null, "raman_active": true, "kinetic_energy": "Al 83%, Br 17%", "motion": "stretches Al–Br antisymmetrically"}, {"frequency_cm-1": 430, "symmetry": "B1u (∥ c)", "relative_intensity": 5, "raman_active": false, "kinetic_energy": "Al 83%, Br 17%", "motion": "stretches Al–Br antisymmetrically"}]}, "structure": {"cell": {"a": 12.082, "b": 7.404, "c": 9.791}, "sites": [["Cs", "4c", 0.1811, 0.25, 0.1731], ["Al", "4c", 0.0727, 0.25, 0.6926], ["Br", "4c", 0.2277, 0.25, 0.5555], ["Br", "4c", 0.4101, 0.25, 0.9291], ["Br", "8d", 0.0818, 0.0002, 0.8335]], "relaxed_in": "r²SCAN+rVV10", "starting_structure": "a measured one from the Crystallography Open Database"}, "ground_state": {"method": "r²SCAN+rVV10", "program": "dft", "energy_above_hull_meV_per_atom": 5, "magnetic_order": "none"}, "notes_on_the_results": {"notes": ["The second strongest line, at 414 cm⁻¹, is 96% as strong as the strongest, so a small error could make them change places.", "The Born charges, as means over directions and each element's atoms, are 1.35 for Cs, 2.36 for Al and −0.93 for Br. A line's dipole needn't follow from the mean Born charges, since their principal values run from −1.63 to −0.54 for Br.", "The lowest vibration at Γ, at 10i cm⁻¹, is too near zero to tell whether the crystal would distort.", "The remaining notes are on the crystal's structure and ground state.", "The crystal lies 5 meV per atom above another structure of this formula, one built by analogy with a form of CsTlBr₄, in space group P2_12_12_1."]}, "run_times": {"this_property": ["r²SCAN+rVV10 finite-difference Γ-point phonons with their ground state (24 atoms, 12 k-points): 1.9 min on 16 vCPUs (AMD EPYC).", "r²SCAN DFPT permittivity and Born charges with their ground state (24 atoms, 12 k-points, further k-points of its own for the field's response): 36 s on 16 vCPUs (AMD EPYC).", "Together these used 40 vCPU-minutes."]}}